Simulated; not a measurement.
{"formula": "Gd2BiO2", "space_group": "I4/mmm", "property": "surface energy and work function", "of": {"face": "(1 0 3)", "termination": "O, with Gd2Bi at 0.74 Å beneath it as cut"}, "method": {"name": "r²SCAN on a slab", "program": "dft", "known_error": "In our r²SCAN tests on four faces of Fe and Ni, work functions were 0.25 to 1.0 eV too low, and Fe's mean surface energy matched measurement; other magnets' are untested."}, "notes": ["The slab was started in the crystal's magnetic order, and no other was tried at the face.", "The surface stress is rough: in our test on one face of a metal, it went from 0.8 to 1.9 N/m with the mesh and the thickness.", "The moments are sizes, for each element's outermost atoms, however deep those lie. Each is within a sphere whose radius is about 0.4 of its atom's shortest bond, so a change in that bond at the face changes the value by that alone.", "The cut breaks 11.4 Gd–Bi (3.58 Å), 5.7 Gd–Gd (3.58 Å) and 5.7 Gd–O (2.26 Å) bonds per nm², for the two new faces together.", "The slab is bare and stoichiometric. A learned potential (PET-OMat, with Tb for Gd) chose its cut and starting positions, from which r²SCAN relaxed it. A reconstruction may have been missed, and no other thickness was tried.", "The values leave out spin–orbit coupling.", "The remaining notes are on the crystal's structure and ground state.", "Without a U, r²SCAN can turn an insulating oxide or halide with moments into a metal.", "r²SCAN can choose the wrong magnetic order in a metal."], "caution": "Some of these results are doubtful; see the notes after them.", "structure": {"cell": {"a": 3.909, "c": 13.64}, "sites": [["Gd", "4e", 0, 0, 0.3335], ["Bi", "2a", 0, 0, 0], ["O", "4d", 0, 0.5, 0.25]], "relaxed_in": "r²SCAN", "starting_structure": "a calculated one from the Materials Project", "slab": {"atoms": 40, "thickness_A": 11.9, "surface_cell": {"a": 7.82, "b": 9.2, "gamma": 77.7}}}, "values": {"surface_energy_J_per_m2": 0.82, "work_function_eV": 3.32, "tensile_surface_stress_averaged_over_directions_N_per_m": 1.5, "outer_atoms_move_out_from_slab_middle_A": {"O": 0.03}, "moment_within_spheres_of_topmost_atoms_μB": {"Gd": 6.83}, "their_moment_within_spheres_in_the_crystal_μB": {"Gd": 6.85}}, "ground_state": {"method": "r²SCAN", "program": "dft", "energy_above_hull_meV_per_atom": 0, "magnetic_order": "antiferromagnetic"}, "notes_on_the_results": {"notes": ["The final run, on a finer mesh than the relaxation's, leaves forces of up to 0.13 eV/Å, so the moves are rough."]}, "run_times": {"this_property": ["The learned potential PET-OMat, first guess at the structure, which DFT may not use (10 atoms): 11 s on 4 vCPUs (AMD EPYC).", "The learned potential PET-OMat, screening and relaxations of candidate slabs, 3 runs (at most 96 atoms): from 52 s (1 face) to 2.8 min (12 faces) on 16 vCPUs, summing to 5.0 min.", "r²SCAN relaxation in a fixed cell, 5 runs (spin-polarised, cell with vacuum): from 7.7 min (30 atoms, 25 k-points, 6 steps) to 14 min (40 atoms, 25 k-points, 4 steps) on 16 vCPUs (AMD EPYC), summing to 49 min.", "r²SCAN single point, 9 runs (spin-polarised): from 1.9 min (10 atoms, 10×10×10 k-mesh) to 13 min (40 atoms, 49 k-points, cell with vacuum) on 16 vCPUs, summing to 55 min.", "Together these used 29 vCPU-hours.", "These runs were for 5 cuts of its faces together."]}}